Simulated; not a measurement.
{"series": "A molecule breaks one of a surface atom's bonds (the etchant: HF; the proton's relay: HF; the atom's end groups: F₂; the atom's bonds to the solid: 2; the earlier steps: 1 × HF; the kind of bond: one to the solid)", "what_changes": "the surface and its site, and where an atom has unlike bonds the one that breaks", "about": "These values are gathered from the members' own records, and the series may have further members that aren't given here. A pair of members is compared in the methods that have both. The methods disagree on it if two put it in opposite orders, each by more than any stated margin, and it's otherwise too close to tell if one is within that margin. Signs are counted likewise. A percentage is null where the mean size is within the margin. Agreement between methods doesn't show that they're right.", "quantities": [{"quantity": "the barrier from the lowest earlier minimum on the surface to the saddle, in eV", "methods_and_checks": [{"for": ["Si(100)-(2×1), with one H on each dimer atom; site 1; (*Si)₂SiF₂; bond to *Si (a back bond)", "β-Si₃N₄(0001) with 6.0 NH₂ and 6.0 NH per nm²; site 1; (*N)₂SiF₂; bond to *N (a back bond)"], "about": "Plane-wave PAW DFT on slabs in the DFT code, with no zero-point terms. A learned potential proposed the structures, r²SCAN+rVV10 converged them, and any other method is a single point on those. Where 17 saddles from the same search were set against experiments, mostly for small molecules on silicon and metals, r²SCAN+rVV10's energy from the gas was off by 0.38 eV on average (70% of their mean size), and too low in 16. Against seven measured activation energies of eliminations from silanes, halodisilanes and germanes in the gas, r²SCAN+rVV10 with zero-point terms was off by 0.18 eV on average (8%), and missed our mark on the changes between like reactions (0.28 eV off, or about 100% of their mean size). On those molecules ωB97M-V (7%) and CCSD(T) (5%) met our marks. The highest step of one atom's removal didn't predict the measured activation energies of eight whole etches of Si and SiO₂, and missed our mark. Three of those, all by halogens or their atoms, had a stage for which no path to a stable product was found, and the other five were off by 0.8 eV on average (about 80%). RPBE has no dispersion term, so can put a state that dispersion binds, as it does a large adsorbed molecule, far too high. The methods' agreement is therefore also counted without it."}, {"for": ["Si(111), with one H on each top Si atom; site 1; (*Si)₂SiF₂; bond to *Si (a back bond)", "amorphous SiO₂ with 4.1 OH per nm²; site 1; (*O)₂SiF₂; bond to *O (a back bond)", "amorphous SiO₂ with 4.1 OH per nm²; site 3; (*O)₂SiF₂; bond to *O (a back bond)", "α-cristobalite SiO₂(101) with 4.9 single silanols per nm²; site 1; (*O)₂SiF₂; bond to *O (a back bond)"], "about": "Plane-wave PAW DFT on slabs in the DFT code, with no zero-point terms. A learned potential proposed the structures, r²SCAN+rVV10 converged them, and any other method is a single point on those. Where 17 saddles from the same search were set against experiments, mostly for small molecules on silicon and metals, r²SCAN+rVV10's energy from the gas was off by 0.38 eV on average (70% of their mean size), and too low in 16. Against seven measured activation energies of eliminations from silanes, halodisilanes and germanes in the gas, r²SCAN+rVV10 with zero-point terms was off by 0.18 eV on average (8%), and missed our mark on the changes between like reactions (0.28 eV off, or about 100% of their mean size). On those molecules ωB97M-V (7%) and CCSD(T) (5%) met our marks. The highest step of one atom's removal didn't predict the measured activation energies of eight whole etches of Si and SiO₂, and missed our mark. Three of those, all by halogens or their atoms, had a stage for which no path to a stable product was found, and the other five were off by 0.8 eV on average (about 80%). RPBE has no dispersion term, so can put a state that dispersion binds, as it does a large adsorbed molecule, far too high. The methods' agreement is therefore also counted without it. A value “on a cluster” is a hybrid's on the slab, corrected to the named method on a cluster that is cut from it, and so isn't independent of that hybrid's."}], "members": [{"member": "Si(100)-(2×1), with one H on each dimer atom; site 1; (*Si)₂SiF₂; bond to *Si (a back bond)", "note": "Its own record lists a doubt.", "r²SCAN+rVV10": 1.53, "HSE06-D3(BJ)": 1.81, "rev-vdW-DF2": 1.48, "RPBE": 1.85, "ωB97M-V": 1.89}, {"member": "Si(111), with one H on each top Si atom; site 1; (*Si)₂SiF₂; bond to *Si (a back bond)", "note": "On its path the second molecule reacts by itself, and relays no proton, and the first only takes its place afterwards.", "r²SCAN+rVV10": 1.37, "CCSD(T) on a cluster": 1.79, "HSE06-D3(BJ)": 1.6, "rev-vdW-DF2": 1.42, "RPBE": 1.61, "ωB97M-V": 1.67}, {"member": "amorphous SiO₂ with 4.1 OH per nm²; site 1; (*O)₂SiF₂; bond to *O (a back bond)", "note": "Its own record lists a doubt.", "r²SCAN+rVV10": 1.18, "CCSD(T) on a cluster": 1.49, "HSE06-D3(BJ)": 1.35, "rev-vdW-DF2": 1.24, "RPBE": 1.48, "ωB97M-V": 1.36}, {"member": "amorphous SiO₂ with 4.1 OH per nm²; site 3; (*O)₂SiF₂; bond to *O (a back bond)", "note": "Its own record lists a doubt.", "r²SCAN+rVV10": 1.27, "CCSD(T) on a cluster": 1.51, "HSE06-D3(BJ)": 1.44, "rev-vdW-DF2": 1.32, "RPBE": 1.47, "ωB97M-V": 1.38}, {"member": "α-cristobalite SiO₂(101) with 4.9 single silanols per nm²; site 1; (*O)₂SiF₂; bond to *O (a back bond)", "note": "Its own record lists a doubt.", "r²SCAN+rVV10": 1.41, "CCSD(T) on a cluster": 1.65, "HSE06-D3(BJ)": 1.56, "rev-vdW-DF2": 1.49, "RPBE": 1.69, "ωB97M-V": 1.49}, {"member": "β-Si₃N₄(0001) with 6.0 NH₂ and 6.0 NH per nm²; site 1; (*N)₂SiF₂; bond to *N (a back bond)", "note": "Its own record lists a doubt. Its path starts with one bond already parted, for which no saddle was located. In its adsorbed complex a proton is shared or has passed to a base.", "r²SCAN+rVV10": 1.17, "HSE06-D3(BJ)": 1.29, "rev-vdW-DF2": 1.26, "RPBE": 1.68, "ωB97M-V": 1.08}], "agreement": {"margin": 0.03, "all methods but RPBE and CCSD(T) on a cluster": {"on_each_member's_sign": {"agree": 6, "disagree": 0}, "on_each_pair's_order": {"agree": 11, "disagree": 1, "too_close_to_tell": 3}}, "all methods": {"on_each_member's_sign": {"agree": 6, "disagree": 0}, "on_each_pair's_order": {"agree": 8, "disagree": 4, "too_close_to_tell": 3}}, "HSE06-D3(BJ) against r²SCAN+rVV10": {"on_each_member's_sign": {"agree": 6, "disagree": 0}, "on_each_pair's_order": {"agree": 13, "disagree": 1, "too_close_to_tell": 1}, "mean_difference": 0.187, "mean_absolute_difference_as_percent_of_the_mean_size": 14.1, "mean_absolute_difference_in_changes_between_members_as_percent_of_their_mean_size": 40.2}, "rev-vdW-DF2 against r²SCAN+rVV10": {"on_each_member's_sign": {"agree": 6, "disagree": 0}, "on_each_pair's_order": {"agree": 13, "disagree": 0, "too_close_to_tell": 2}, "mean_difference": 0.0467, "mean_absolute_difference_as_percent_of_the_mean_size": 4.8, "mean_absolute_difference_in_changes_between_members_as_percent_of_their_mean_size": 30.9}, "ωB97M-V against r²SCAN+rVV10": {"on_each_member's_sign": {"agree": 6, "disagree": 0}, "on_each_pair's_order": {"agree": 12, "disagree": 1, "too_close_to_tell": 2}, "mean_difference": 0.157, "mean_absolute_difference_as_percent_of_the_mean_size": 14.1, "mean_absolute_difference_in_changes_between_members_as_percent_of_their_mean_size": 115.1}, "RPBE against r²SCAN+rVV10": {"on_each_member's_sign": {"agree": 6, "disagree": 0}, "on_each_pair's_order": {"agree": 10, "disagree": 2, "too_close_to_tell": 3}, "mean_difference": 0.308, "mean_absolute_difference_as_percent_of_the_mean_size": 23.3, "mean_absolute_difference_in_changes_between_members_as_percent_of_their_mean_size": 69.9}, "CCSD(T) on a cluster against r²SCAN+rVV10": {"on_each_member's_sign": {"agree": 4, "disagree": 0}, "on_each_pair's_order": {"agree": 4, "disagree": 1, "too_close_to_tell": 1}, "mean_difference": 0.302, "mean_absolute_difference_as_percent_of_the_mean_size": 23.1, "mean_absolute_difference_in_changes_between_members_as_percent_of_their_mean_size": 77.2}}}, {"quantity": "the largest rise on the whole way from the reactants to the products, any desorption included, in eV", "methods_and_checks": [{"for": ["Si(100)-(2×1), with one H on each dimer atom; site 1; (*Si)₂SiF₂; bond to *Si (a back bond)", "β-Si₃N₄(0001) with 6.0 NH₂ and 6.0 NH per nm²; site 1; (*N)₂SiF₂; bond to *N (a back bond)"], "about": "Plane-wave PAW DFT on slabs in the DFT code, with no zero-point terms. A learned potential proposed the structures, r²SCAN+rVV10 converged them, and any other method is a single point on those. Where 17 saddles from the same search were set against experiments, mostly for small molecules on silicon and metals, r²SCAN+rVV10's energy from the gas was off by 0.38 eV on average (70% of their mean size), and too low in 16. Against seven measured activation energies of eliminations from silanes, halodisilanes and germanes in the gas, r²SCAN+rVV10 with zero-point terms was off by 0.18 eV on average (8%), and missed our mark on the changes between like reactions (0.28 eV off, or about 100% of their mean size). On those molecules ωB97M-V (7%) and CCSD(T) (5%) met our marks. The highest step of one atom's removal didn't predict the measured activation energies of eight whole etches of Si and SiO₂, and missed our mark. Three of those, all by halogens or their atoms, had a stage for which no path to a stable product was found, and the other five were off by 0.8 eV on average (about 80%). RPBE has no dispersion term, so can put a state that dispersion binds, as it does a large adsorbed molecule, far too high. The methods' agreement is therefore also counted without it."}, {"for": ["Si(111), with one H on each top Si atom; site 1; (*Si)₂SiF₂; bond to *Si (a back bond)", "amorphous SiO₂ with 4.1 OH per nm²; site 1; (*O)₂SiF₂; bond to *O (a back bond)", "amorphous SiO₂ with 4.1 OH per nm²; site 3; (*O)₂SiF₂; bond to *O (a back bond)", "α-cristobalite SiO₂(101) with 4.9 single silanols per nm²; site 1; (*O)₂SiF₂; bond to *O (a back bond)"], "about": "Plane-wave PAW DFT on slabs in the DFT code, with no zero-point terms. A learned potential proposed the structures, r²SCAN+rVV10 converged them, and any other method is a single point on those. Where 17 saddles from the same search were set against experiments, mostly for small molecules on silicon and metals, r²SCAN+rVV10's energy from the gas was off by 0.38 eV on average (70% of their mean size), and too low in 16. Against seven measured activation energies of eliminations from silanes, halodisilanes and germanes in the gas, r²SCAN+rVV10 with zero-point terms was off by 0.18 eV on average (8%), and missed our mark on the changes between like reactions (0.28 eV off, or about 100% of their mean size). On those molecules ωB97M-V (7%) and CCSD(T) (5%) met our marks. The highest step of one atom's removal didn't predict the measured activation energies of eight whole etches of Si and SiO₂, and missed our mark. Three of those, all by halogens or their atoms, had a stage for which no path to a stable product was found, and the other five were off by 0.8 eV on average (about 80%). RPBE has no dispersion term, so can put a state that dispersion binds, as it does a large adsorbed molecule, far too high. The methods' agreement is therefore also counted without it. A value “on a cluster” is a hybrid's on the slab, corrected to the named method on a cluster that is cut from it, and so isn't independent of that hybrid's."}], "members": [{"member": "Si(100)-(2×1), with one H on each dimer atom; site 1; (*Si)₂SiF₂; bond to *Si (a back bond)", "note": "Its own record lists a doubt.", "r²SCAN+rVV10": 1.53, "HSE06-D3(BJ)": 1.81, "rev-vdW-DF2": 1.48, "RPBE": 1.85, "ωB97M-V": 1.89}, {"member": "Si(111), with one H on each top Si atom; site 1; (*Si)₂SiF₂; bond to *Si (a back bond)", "note": "On its path the second molecule reacts by itself, and relays no proton, and the first only takes its place afterwards.", "r²SCAN+rVV10": 1.37, "CCSD(T) on a cluster": 1.79, "HSE06-D3(BJ)": 1.6, "rev-vdW-DF2": 1.42, "RPBE": 1.61, "ωB97M-V": 1.67}, {"member": "amorphous SiO₂ with 4.1 OH per nm²; site 1; (*O)₂SiF₂; bond to *O (a back bond)", "note": "Its own record lists a doubt.", "r²SCAN+rVV10": 1.18, "CCSD(T) on a cluster": 1.49, "HSE06-D3(BJ)": 1.35, "rev-vdW-DF2": 1.24, "RPBE": 1.48, "ωB97M-V": 1.36}, {"member": "amorphous SiO₂ with 4.1 OH per nm²; site 3; (*O)₂SiF₂; bond to *O (a back bond)", "note": "Its own record lists a doubt.", "r²SCAN+rVV10": 1.27, "CCSD(T) on a cluster": 1.51, "HSE06-D3(BJ)": 1.44, "rev-vdW-DF2": 1.32, "RPBE": 1.47, "ωB97M-V": 1.38}, {"member": "α-cristobalite SiO₂(101) with 4.9 single silanols per nm²; site 1; (*O)₂SiF₂; bond to *O (a back bond)", "note": "Its own record lists a doubt.", "r²SCAN+rVV10": 1.41, "CCSD(T) on a cluster": 1.65, "HSE06-D3(BJ)": 1.56, "rev-vdW-DF2": 1.49, "RPBE": 1.69, "ωB97M-V": 1.49}, {"member": "β-Si₃N₄(0001) with 6.0 NH₂ and 6.0 NH per nm²; site 1; (*N)₂SiF₂; bond to *N (a back bond)", "note": "Its own record lists a doubt. Its path starts with one bond already parted, for which no saddle was located. In its adsorbed complex a proton is shared or has passed to a base.", "r²SCAN+rVV10": 1.17, "HSE06-D3(BJ)": 1.29, "rev-vdW-DF2": 1.26, "RPBE": 1.68, "ωB97M-V": 1.08}], "agreement": {"margin": 0.03, "all methods but RPBE and CCSD(T) on a cluster": {"on_each_member's_sign": {"agree": 6, "disagree": 0}, "on_each_pair's_order": {"agree": 11, "disagree": 1, "too_close_to_tell": 3}}, "all methods": {"on_each_member's_sign": {"agree": 6, "disagree": 0}, "on_each_pair's_order": {"agree": 8, "disagree": 4, "too_close_to_tell": 3}}, "HSE06-D3(BJ) against r²SCAN+rVV10": {"on_each_member's_sign": {"agree": 6, "disagree": 0}, "on_each_pair's_order": {"agree": 13, "disagree": 1, "too_close_to_tell": 1}, "mean_difference": 0.187, "mean_absolute_difference_as_percent_of_the_mean_size": 14.1, "mean_absolute_difference_in_changes_between_members_as_percent_of_their_mean_size": 40.2}, "rev-vdW-DF2 against r²SCAN+rVV10": {"on_each_member's_sign": {"agree": 6, "disagree": 0}, "on_each_pair's_order": {"agree": 13, "disagree": 0, "too_close_to_tell": 2}, "mean_difference": 0.0467, "mean_absolute_difference_as_percent_of_the_mean_size": 4.8, "mean_absolute_difference_in_changes_between_members_as_percent_of_their_mean_size": 30.9}, "ωB97M-V against r²SCAN+rVV10": {"on_each_member's_sign": {"agree": 6, "disagree": 0}, "on_each_pair's_order": {"agree": 12, "disagree": 1, "too_close_to_tell": 2}, "mean_difference": 0.157, "mean_absolute_difference_as_percent_of_the_mean_size": 14.1, "mean_absolute_difference_in_changes_between_members_as_percent_of_their_mean_size": 115.1}, "RPBE against r²SCAN+rVV10": {"on_each_member's_sign": {"agree": 6, "disagree": 0}, "on_each_pair's_order": {"agree": 10, "disagree": 2, "too_close_to_tell": 3}, "mean_difference": 0.308, "mean_absolute_difference_as_percent_of_the_mean_size": 23.3, "mean_absolute_difference_in_changes_between_members_as_percent_of_their_mean_size": 69.9}, "CCSD(T) on a cluster against r²SCAN+rVV10": {"on_each_member's_sign": {"agree": 4, "disagree": 0}, "on_each_pair's_order": {"agree": 4, "disagree": 1, "too_close_to_tell": 1}, "mean_difference": 0.302, "mean_absolute_difference_as_percent_of_the_mean_size": 23.1, "mean_absolute_difference_in_changes_between_members_as_percent_of_their_mean_size": 77.2}}}, {"quantity": "the saddle's energy from the gas, in eV", "methods_and_checks": [{"for": ["Si(100)-(2×1), with one H on each dimer atom; site 1; (*Si)₂SiF₂; bond to *Si (a back bond)", "β-Si₃N₄(0001) with 6.0 NH₂ and 6.0 NH per nm²; site 1; (*N)₂SiF₂; bond to *N (a back bond)"], "about": "Plane-wave PAW DFT on slabs in the DFT code, with no zero-point terms. A learned potential proposed the structures, r²SCAN+rVV10 converged them, and any other method is a single point on those. Where 17 saddles from the same search were set against experiments, mostly for small molecules on silicon and metals, r²SCAN+rVV10's energy from the gas was off by 0.38 eV on average (70% of their mean size), and too low in 16. Against seven measured activation energies of eliminations from silanes, halodisilanes and germanes in the gas, r²SCAN+rVV10 with zero-point terms was off by 0.18 eV on average (8%), and missed our mark on the changes between like reactions (0.28 eV off, or about 100% of their mean size). On those molecules ωB97M-V (7%) and CCSD(T) (5%) met our marks. The highest step of one atom's removal didn't predict the measured activation energies of eight whole etches of Si and SiO₂, and missed our mark. Three of those, all by halogens or their atoms, had a stage for which no path to a stable product was found, and the other five were off by 0.8 eV on average (about 80%). RPBE has no dispersion term, so can put a state that dispersion binds, as it does a large adsorbed molecule, far too high. The methods' agreement is therefore also counted without it."}, {"for": ["Si(111), with one H on each top Si atom; site 1; (*Si)₂SiF₂; bond to *Si (a back bond)", "amorphous SiO₂ with 4.1 OH per nm²; site 1; (*O)₂SiF₂; bond to *O (a back bond)", "amorphous SiO₂ with 4.1 OH per nm²; site 3; (*O)₂SiF₂; bond to *O (a back bond)", "α-cristobalite SiO₂(101) with 4.9 single silanols per nm²; site 1; (*O)₂SiF₂; bond to *O (a back bond)"], "about": "Plane-wave PAW DFT on slabs in the DFT code, with no zero-point terms. A learned potential proposed the structures, r²SCAN+rVV10 converged them, and any other method is a single point on those. Where 17 saddles from the same search were set against experiments, mostly for small molecules on silicon and metals, r²SCAN+rVV10's energy from the gas was off by 0.38 eV on average (70% of their mean size), and too low in 16. Against seven measured activation energies of eliminations from silanes, halodisilanes and germanes in the gas, r²SCAN+rVV10 with zero-point terms was off by 0.18 eV on average (8%), and missed our mark on the changes between like reactions (0.28 eV off, or about 100% of their mean size). On those molecules ωB97M-V (7%) and CCSD(T) (5%) met our marks. The highest step of one atom's removal didn't predict the measured activation energies of eight whole etches of Si and SiO₂, and missed our mark. Three of those, all by halogens or their atoms, had a stage for which no path to a stable product was found, and the other five were off by 0.8 eV on average (about 80%). RPBE has no dispersion term, so can put a state that dispersion binds, as it does a large adsorbed molecule, far too high. The methods' agreement is therefore also counted without it. A value “on a cluster” is a hybrid's on the slab, corrected to the named method on a cluster that is cut from it, and so isn't independent of that hybrid's."}], "members": [{"member": "Si(100)-(2×1), with one H on each dimer atom; site 1; (*Si)₂SiF₂; bond to *Si (a back bond)", "note": "Its own record lists a doubt.", "r²SCAN+rVV10": 0.82, "HSE06-D3(BJ)": 1.21, "rev-vdW-DF2": 0.88, "RPBE": 1.68, "ωB97M-V": 1.24}, {"member": "Si(111), with one H on each top Si atom; site 1; (*Si)₂SiF₂; bond to *Si (a back bond)", "note": "On its path the second molecule reacts by itself, and relays no proton, and the first only takes its place afterwards.", "r²SCAN+rVV10": 0.62, "CCSD(T) on a cluster": 1.17, "HSE06-D3(BJ)": 0.93, "rev-vdW-DF2": 0.75, "RPBE": 1.34, "ωB97M-V": 1.01}, {"member": "amorphous SiO₂ with 4.1 OH per nm²; site 1; (*O)₂SiF₂; bond to *O (a back bond)", "note": "Its own record lists a doubt.", "r²SCAN+rVV10": -0.12, "CCSD(T) on a cluster": 0.33, "HSE06-D3(BJ)": 0.15, "rev-vdW-DF2": 0.03, "RPBE": 0.8, "ωB97M-V": 0.17}, {"member": "amorphous SiO₂ with 4.1 OH per nm²; site 3; (*O)₂SiF₂; bond to *O (a back bond)", "note": "Its own record lists a doubt.", "r²SCAN+rVV10": -0.01, "CCSD(T) on a cluster": 0.44, "HSE06-D3(BJ)": 0.27, "rev-vdW-DF2": 0.13, "RPBE": 0.81, "ωB97M-V": 0.27}, {"member": "α-cristobalite SiO₂(101) with 4.9 single silanols per nm²; site 1; (*O)₂SiF₂; bond to *O (a back bond)", "note": "Its own record lists a doubt.", "r²SCAN+rVV10": -0.01, "CCSD(T) on a cluster": 0.45, "HSE06-D3(BJ)": 0.28, "rev-vdW-DF2": 0.19, "RPBE": 1.01, "ωB97M-V": 0.26}, {"member": "β-Si₃N₄(0001) with 6.0 NH₂ and 6.0 NH per nm²; site 1; (*N)₂SiF₂; bond to *N (a back bond)", "note": "Its own record lists a doubt. Its path starts with one bond already parted, for which no saddle was located. In its adsorbed complex a proton is shared or has passed to a base.", "r²SCAN+rVV10": -0.54, "HSE06-D3(BJ)": -0.27, "rev-vdW-DF2": -0.36, "RPBE": 0.68, "ωB97M-V": -0.37}], "agreement": {"margin": 0.03, "all methods but RPBE and CCSD(T) on a cluster": {"on_each_member's_sign": {"agree": 3, "disagree": 1, "too_close_to_tell": 2}, "on_each_pair's_order": {"agree": 14, "disagree": 0, "too_close_to_tell": 1}}, "all methods": {"on_each_member's_sign": {"agree": 2, "disagree": 2, "too_close_to_tell": 2}, "on_each_pair's_order": {"agree": 13, "disagree": 0, "too_close_to_tell": 2}}, "HSE06-D3(BJ) against r²SCAN+rVV10": {"on_each_member's_sign": {"agree": 3, "disagree": 1, "too_close_to_tell": 2}, "on_each_pair's_order": {"agree": 14, "disagree": 0, "too_close_to_tell": 1}, "mean_difference": 0.302, "mean_absolute_difference_as_percent_of_the_mean_size": 85.4, "mean_absolute_difference_in_changes_between_members_as_percent_of_their_mean_size": 8.1}, "rev-vdW-DF2 against r²SCAN+rVV10": {"on_each_member's_sign": {"agree": 3, "disagree": 0, "too_close_to_tell": 3}, "on_each_pair's_order": {"agree": 14, "disagree": 0, "too_close_to_tell": 1}, "mean_difference": 0.143, "mean_absolute_difference_as_percent_of_the_mean_size": 40.6, "mean_absolute_difference_in_changes_between_members_as_percent_of_their_mean_size": 9.5}, "ωB97M-V against r²SCAN+rVV10": {"on_each_member's_sign": {"agree": 3, "disagree": 1, "too_close_to_tell": 2}, "on_each_pair's_order": {"agree": 14, "disagree": 0, "too_close_to_tell": 1}, "mean_difference": 0.303, "mean_absolute_difference_as_percent_of_the_mean_size": 85.8, "mean_absolute_difference_in_changes_between_members_as_percent_of_their_mean_size": 18.0}, "RPBE against r²SCAN+rVV10": {"on_each_member's_sign": {"agree": 2, "disagree": 2, "too_close_to_tell": 2}, "on_each_pair's_order": {"agree": 13, "disagree": 0, "too_close_to_tell": 2}, "mean_difference": 0.927, "mean_absolute_difference_as_percent_of_the_mean_size": 262.3, "mean_absolute_difference_in_changes_between_members_as_percent_of_their_mean_size": 35.0}, "CCSD(T) on a cluster against r²SCAN+rVV10": {"on_each_member's_sign": {"agree": 1, "disagree": 1, "too_close_to_tell": 2}, "on_each_pair's_order": {"agree": 5, "disagree": 0, "too_close_to_tell": 1}, "mean_difference": 0.477, "mean_absolute_difference_as_percent_of_the_mean_size": 251.3, "mean_absolute_difference_in_changes_between_members_as_percent_of_their_mean_size": 14.0}}}, {"quantity": "the adsorption energy, in eV", "methods_and_checks": [{"for": ["Si(100)-(2×1), with one H on each dimer atom; site 1; (*Si)₂SiF₂; bond to *Si (a back bond)", "β-Si₃N₄(0001) with 6.0 NH₂ and 6.0 NH per nm²; site 1; (*N)₂SiF₂; bond to *N (a back bond)"], "about": "Plane-wave PAW DFT on slabs in the DFT code, with no zero-point terms. A learned potential proposed the structures, r²SCAN+rVV10 converged them, and any other method is a single point on those. Where 17 saddles from the same search were set against experiments, mostly for small molecules on silicon and metals, r²SCAN+rVV10's energy from the gas was off by 0.38 eV on average (70% of their mean size), and too low in 16. Against seven measured activation energies of eliminations from silanes, halodisilanes and germanes in the gas, r²SCAN+rVV10 with zero-point terms was off by 0.18 eV on average (8%), and missed our mark on the changes between like reactions (0.28 eV off, or about 100% of their mean size). On those molecules ωB97M-V (7%) and CCSD(T) (5%) met our marks. The highest step of one atom's removal didn't predict the measured activation energies of eight whole etches of Si and SiO₂, and missed our mark. Three of those, all by halogens or their atoms, had a stage for which no path to a stable product was found, and the other five were off by 0.8 eV on average (about 80%). RPBE has no dispersion term, so can put a state that dispersion binds, as it does a large adsorbed molecule, far too high. The methods' agreement is therefore also counted without it."}, {"for": ["Si(111), with one H on each top Si atom; site 1; (*Si)₂SiF₂; bond to *Si (a back bond)", "amorphous SiO₂ with 4.1 OH per nm²; site 1; (*O)₂SiF₂; bond to *O (a back bond)", "amorphous SiO₂ with 4.1 OH per nm²; site 3; (*O)₂SiF₂; bond to *O (a back bond)", "α-cristobalite SiO₂(101) with 4.9 single silanols per nm²; site 1; (*O)₂SiF₂; bond to *O (a back bond)"], "about": "Plane-wave PAW DFT on slabs in the DFT code, with no zero-point terms. A learned potential proposed the structures, r²SCAN+rVV10 converged them, and any other method is a single point on those. Where 17 saddles from the same search were set against experiments, mostly for small molecules on silicon and metals, r²SCAN+rVV10's energy from the gas was off by 0.38 eV on average (70% of their mean size), and too low in 16. Against seven measured activation energies of eliminations from silanes, halodisilanes and germanes in the gas, r²SCAN+rVV10 with zero-point terms was off by 0.18 eV on average (8%), and missed our mark on the changes between like reactions (0.28 eV off, or about 100% of their mean size). On those molecules ωB97M-V (7%) and CCSD(T) (5%) met our marks. The highest step of one atom's removal didn't predict the measured activation energies of eight whole etches of Si and SiO₂, and missed our mark. Three of those, all by halogens or their atoms, had a stage for which no path to a stable product was found, and the other five were off by 0.8 eV on average (about 80%). RPBE has no dispersion term, so can put a state that dispersion binds, as it does a large adsorbed molecule, far too high. The methods' agreement is therefore also counted without it. A value “on a cluster” is a hybrid's on the slab, corrected to the named method on a cluster that is cut from it, and so isn't independent of that hybrid's."}], "members": [{"member": "Si(100)-(2×1), with one H on each dimer atom; site 1; (*Si)₂SiF₂; bond to *Si (a back bond)", "note": "Its own record lists a doubt.", "r²SCAN+rVV10": -0.71, "HSE06-D3(BJ)": -0.6, "rev-vdW-DF2": -0.61, "RPBE": -0.17, "ωB97M-V": -0.65}, {"member": "Si(111), with one H on each top Si atom; site 1; (*Si)₂SiF₂; bond to *Si (a back bond)", "note": "On its path the second molecule reacts by itself, and relays no proton, and the first only takes its place afterwards.", "r²SCAN+rVV10": -0.75, "CCSD(T) on a cluster": -0.62, "HSE06-D3(BJ)": -0.66, "rev-vdW-DF2": -0.67, "RPBE": -0.27, "ωB97M-V": -0.67}, {"member": "amorphous SiO₂ with 4.1 OH per nm²; site 1; (*O)₂SiF₂; bond to *O (a back bond)", "note": "Its own record lists a doubt.", "r²SCAN+rVV10": -1.3, "CCSD(T) on a cluster": -1.16, "HSE06-D3(BJ)": -1.2, "rev-vdW-DF2": -1.21, "RPBE": -0.68, "ωB97M-V": -1.18}, {"member": "amorphous SiO₂ with 4.1 OH per nm²; site 3; (*O)₂SiF₂; bond to *O (a back bond)", "note": "Its own record lists a doubt.", "r²SCAN+rVV10": -1.28, "CCSD(T) on a cluster": -1.08, "HSE06-D3(BJ)": -1.17, "rev-vdW-DF2": -1.19, "RPBE": -0.66, "ωB97M-V": -1.11}, {"member": "α-cristobalite SiO₂(101) with 4.9 single silanols per nm²; site 1; (*O)₂SiF₂; bond to *O (a back bond)", "note": "Its own record lists a doubt.", "r²SCAN+rVV10": -1.43, "CCSD(T) on a cluster": -1.2, "HSE06-D3(BJ)": -1.28, "rev-vdW-DF2": -1.3, "RPBE": -0.67, "ωB97M-V": -1.23}, {"member": "β-Si₃N₄(0001) with 6.0 NH₂ and 6.0 NH per nm²; site 1; (*N)₂SiF₂; bond to *N (a back bond)", "note": "Its own record lists a doubt. Its path starts with one bond already parted, for which no saddle was located. In its adsorbed complex a proton is shared or has passed to a base.", "r²SCAN+rVV10": -1.71, "HSE06-D3(BJ)": -1.56, "rev-vdW-DF2": -1.62, "RPBE": -1.0, "ωB97M-V": -1.45}], "agreement": {"margin": 0.03, "all methods but RPBE and CCSD(T) on a cluster": {"on_each_member's_sign": {"agree": 6, "disagree": 0}, "on_each_pair's_order": {"agree": 13, "disagree": 0, "too_close_to_tell": 2}}, "all methods": {"on_each_member's_sign": {"agree": 6, "disagree": 0}, "on_each_pair's_order": {"agree": 11, "disagree": 0, "too_close_to_tell": 4}}, "HSE06-D3(BJ) against r²SCAN+rVV10": {"on_each_member's_sign": {"agree": 6, "disagree": 0}, "on_each_pair's_order": {"agree": 14, "disagree": 0, "too_close_to_tell": 1}, "mean_difference": 0.118, "mean_absolute_difference_as_percent_of_the_mean_size": 9.9, "mean_absolute_difference_in_changes_between_members_as_percent_of_their_mean_size": 6.4}, "rev-vdW-DF2 against r²SCAN+rVV10": {"on_each_member's_sign": {"agree": 6, "disagree": 0}, "on_each_pair's_order": {"agree": 14, "disagree": 0, "too_close_to_tell": 1}, "mean_difference": 0.0967, "mean_absolute_difference_as_percent_of_the_mean_size": 8.1, "mean_absolute_difference_in_changes_between_members_as_percent_of_their_mean_size": 4.0}, "ωB97M-V against r²SCAN+rVV10": {"on_each_member's_sign": {"agree": 6, "disagree": 0}, "on_each_pair's_order": {"agree": 13, "disagree": 0, "too_close_to_tell": 2}, "mean_difference": 0.148, "mean_absolute_difference_as_percent_of_the_mean_size": 12.4, "mean_absolute_difference_in_changes_between_members_as_percent_of_their_mean_size": 20.0}, "RPBE against r²SCAN+rVV10": {"on_each_member's_sign": {"agree": 6, "disagree": 0}, "on_each_pair's_order": {"agree": 12, "disagree": 0, "too_close_to_tell": 3}, "mean_difference": 0.622, "mean_absolute_difference_as_percent_of_the_mean_size": 51.9, "mean_absolute_difference_in_changes_between_members_as_percent_of_their_mean_size": 27.1}, "CCSD(T) on a cluster against r²SCAN+rVV10": {"on_each_member's_sign": {"agree": 4, "disagree": 0}, "on_each_pair's_order": {"agree": 5, "disagree": 0, "too_close_to_tell": 1}, "mean_difference": 0.175, "mean_absolute_difference_as_percent_of_the_mean_size": 14.7, "mean_absolute_difference_in_changes_between_members_as_percent_of_their_mean_size": 17.5}}}, {"quantity": "the reaction energy, in eV", "methods_and_checks": [{"for": ["Si(100)-(2×1), with one H on each dimer atom; site 1; (*Si)₂SiF₂; bond to *Si (a back bond)", "β-Si₃N₄(0001) with 6.0 NH₂ and 6.0 NH per nm²; site 1; (*N)₂SiF₂; bond to *N (a back bond)"], "about": "Plane-wave PAW DFT on slabs in the DFT code, with no zero-point terms. A learned potential proposed the structures, r²SCAN+rVV10 converged them, and any other method is a single point on those. Where 17 saddles from the same search were set against experiments, mostly for small molecules on silicon and metals, r²SCAN+rVV10's energy from the gas was off by 0.38 eV on average (70% of their mean size), and too low in 16. Against seven measured activation energies of eliminations from silanes, halodisilanes and germanes in the gas, r²SCAN+rVV10 with zero-point terms was off by 0.18 eV on average (8%), and missed our mark on the changes between like reactions (0.28 eV off, or about 100% of their mean size). On those molecules ωB97M-V (7%) and CCSD(T) (5%) met our marks. The highest step of one atom's removal didn't predict the measured activation energies of eight whole etches of Si and SiO₂, and missed our mark. Three of those, all by halogens or their atoms, had a stage for which no path to a stable product was found, and the other five were off by 0.8 eV on average (about 80%). RPBE has no dispersion term, so can put a state that dispersion binds, as it does a large adsorbed molecule, far too high. The methods' agreement is therefore also counted without it."}, {"for": ["Si(111), with one H on each top Si atom; site 1; (*Si)₂SiF₂; bond to *Si (a back bond)", "amorphous SiO₂ with 4.1 OH per nm²; site 1; (*O)₂SiF₂; bond to *O (a back bond)", "amorphous SiO₂ with 4.1 OH per nm²; site 3; (*O)₂SiF₂; bond to *O (a back bond)", "α-cristobalite SiO₂(101) with 4.9 single silanols per nm²; site 1; (*O)₂SiF₂; bond to *O (a back bond)"], "about": "Plane-wave PAW DFT on slabs in the DFT code, with no zero-point terms. A learned potential proposed the structures, r²SCAN+rVV10 converged them, and any other method is a single point on those. Where 17 saddles from the same search were set against experiments, mostly for small molecules on silicon and metals, r²SCAN+rVV10's energy from the gas was off by 0.38 eV on average (70% of their mean size), and too low in 16. Against seven measured activation energies of eliminations from silanes, halodisilanes and germanes in the gas, r²SCAN+rVV10 with zero-point terms was off by 0.18 eV on average (8%), and missed our mark on the changes between like reactions (0.28 eV off, or about 100% of their mean size). On those molecules ωB97M-V (7%) and CCSD(T) (5%) met our marks. The highest step of one atom's removal didn't predict the measured activation energies of eight whole etches of Si and SiO₂, and missed our mark. Three of those, all by halogens or their atoms, had a stage for which no path to a stable product was found, and the other five were off by 0.8 eV on average (about 80%). RPBE has no dispersion term, so can put a state that dispersion binds, as it does a large adsorbed molecule, far too high. The methods' agreement is therefore also counted without it. A value “on a cluster” is a hybrid's on the slab, corrected to the named method on a cluster that is cut from it, and so isn't independent of that hybrid's."}], "members": [{"member": "Si(100)-(2×1), with one H on each dimer atom; site 1; (*Si)₂SiF₂; bond to *Si (a back bond)", "note": "Its own record lists a doubt.", "r²SCAN+rVV10": -1.29, "HSE06-D3(BJ)": -1.06, "rev-vdW-DF2": -1.11, "RPBE": -0.73, "ωB97M-V": -1.32}, {"member": "Si(111), with one H on each top Si atom; site 1; (*Si)₂SiF₂; bond to *Si (a back bond)", "note": "On its path the second molecule reacts by itself, and relays no proton, and the first only takes its place afterwards.", "r²SCAN+rVV10": -1.24, "CCSD(T) on a cluster": -1.27, "HSE06-D3(BJ)": -1.03, "rev-vdW-DF2": -1.07, "RPBE": -0.74, "ωB97M-V": -1.3}, {"member": "amorphous SiO₂ with 4.1 OH per nm²; site 1; (*O)₂SiF₂; bond to *O (a back bond)", "note": "Its own record lists a doubt.", "r²SCAN+rVV10": -0.69, "CCSD(T) on a cluster": -0.59, "HSE06-D3(BJ)": -0.58, "rev-vdW-DF2": -0.62, "RPBE": -0.48, "ωB97M-V": -0.62}, {"member": "amorphous SiO₂ with 4.1 OH per nm²; site 3; (*O)₂SiF₂; bond to *O (a back bond)", "note": "Its own record lists a doubt. It's to the lowest product found, which is at another bond or site than the path. The path's own is -0.60 eV in r²SCAN+rVV10.", "r²SCAN+rVV10": -0.66, "CCSD(T) on a cluster": -0.54, "HSE06-D3(BJ)": -0.56, "rev-vdW-DF2": -0.58, "RPBE": -0.44, "ωB97M-V": -0.58}, {"member": "α-cristobalite SiO₂(101) with 4.9 single silanols per nm²; site 1; (*O)₂SiF₂; bond to *O (a back bond)", "note": "Its own record lists a doubt. It's to the lowest product found, which is at another bond or site than the path. The path's own is -0.43 eV in r²SCAN+rVV10.", "r²SCAN+rVV10": -0.5, "CCSD(T) on a cluster": -0.43, "HSE06-D3(BJ)": -0.39, "rev-vdW-DF2": -0.44, "RPBE": -0.29, "ωB97M-V": -0.43}, {"member": "β-Si₃N₄(0001) with 6.0 NH₂ and 6.0 NH per nm²; site 1; (*N)₂SiF₂; bond to *N (a back bond)", "note": "Its own record lists a doubt. In its adsorbed complex a proton is shared or has passed to a base. It's to the lowest product found, which is at another bond or site than the path. The path's own is -0.74 eV in r²SCAN+rVV10. The lowest product also has Si85–N148 formed, and Si85–N99 parted, which its energy includes.", "r²SCAN+rVV10": -1.63, "HSE06-D3(BJ)": -1.41, "rev-vdW-DF2": -1.46, "RPBE": -1.49, "ωB97M-V": -1.59}], "agreement": {"margin": 0.03, "all methods but RPBE and CCSD(T) on a cluster": {"on_each_member's_sign": {"agree": 6, "disagree": 0}, "on_each_pair's_order": {"agree": 13, "disagree": 0, "too_close_to_tell": 2}}, "all methods": {"on_each_member's_sign": {"agree": 6, "disagree": 0}, "on_each_pair's_order": {"agree": 13, "disagree": 0, "too_close_to_tell": 2}}, "HSE06-D3(BJ) against r²SCAN+rVV10": {"on_each_member's_sign": {"agree": 6, "disagree": 0}, "on_each_pair's_order": {"agree": 13, "disagree": 0, "too_close_to_tell": 2}, "mean_difference": 0.163, "mean_absolute_difference_as_percent_of_the_mean_size": 16.3, "mean_absolute_difference_in_changes_between_members_as_percent_of_their_mean_size": 13.3}, "rev-vdW-DF2 against r²SCAN+rVV10": {"on_each_member's_sign": {"agree": 6, "disagree": 0}, "on_each_pair's_order": {"agree": 14, "disagree": 0, "too_close_to_tell": 1}, "mean_difference": 0.122, "mean_absolute_difference_as_percent_of_the_mean_size": 12.1, "mean_absolute_difference_in_changes_between_members_as_percent_of_their_mean_size": 12.2}, "ωB97M-V against r²SCAN+rVV10": {"on_each_member's_sign": {"agree": 6, "disagree": 0}, "on_each_pair's_order": {"agree": 13, "disagree": 0, "too_close_to_tell": 2}, "mean_difference": 0.0283, "mean_absolute_difference_as_percent_of_the_mean_size": 5.8, "mean_absolute_difference_in_changes_between_members_as_percent_of_their_mean_size": 12.7}, "RPBE against r²SCAN+rVV10": {"on_each_member's_sign": {"agree": 6, "disagree": 0}, "on_each_pair's_order": {"agree": 13, "disagree": 0, "too_close_to_tell": 2}, "mean_difference": 0.307, "mean_absolute_difference_as_percent_of_the_mean_size": 30.6, "mean_absolute_difference_in_changes_between_members_as_percent_of_their_mean_size": 36.8}, "CCSD(T) on a cluster against r²SCAN+rVV10": {"on_each_member's_sign": {"agree": 4, "disagree": 0}, "on_each_pair's_order": {"agree": 5, "disagree": 0, "too_close_to_tell": 1}, "mean_difference": 0.065, "mean_absolute_difference_as_percent_of_the_mean_size": 10.4, "mean_absolute_difference_in_changes_between_members_as_percent_of_their_mean_size": 21.3}}}]}